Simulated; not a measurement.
{"formula": "ZrAl2Ge", "space_group": "I4/mmm", "property": "Bader charges", "method": {"name": "r²SCAN, with Bader's analysis of the density", "program": "our DFT code", "known_error": "In our tests on over 100 crystals, our DFT code's and VASP's mean charges of an element differed by 0.01 e in the median, and by about 0.3 e at most, in perchlorates, where our DFT code's match a calculation with all the electrons."}, "notes": ["A Bader charge is not an oxidation state: in a salt it's usually smaller, and in an alloy it also counts how the atoms share the space.", "Our own script averages the atoms' charges, and gives any maximum of the density on a bond between two like atoms of a non-metal or metalloid to those atoms.", "Electrons between the atoms, as in an electride, count as an atom's unless the density has a maximum there."], "structure": {"cell": {"a": 3.885, "c": 9.165}, "sites": [["Zr", "2a", 0, 0, 0], ["Al", "4d", 0, 0.5, 0.25], ["Ge", "2b", 0, 0, 0.5]], "relaxed_in": "r²SCAN", "starting_structure": "a calculated one from the Alexandria database"}, "values": {"mean_charges_e": {"Zr": 1.1, "Al": 0.03, "Ge": -1.17}, "mean_basin_volumes_Å3": {"Zr": 15.4, "Al": 16.1, "Ge": 21.5}}, "ground_state": {"method": "r²SCAN", "program": "our DFT code", "energy_above_hull_meV_per_atom": 36, "magnetic_order": "none"}, "run_times": {"this_property": ["Our DFT code, r²SCAN single point with Bader charges (4 atoms, 3,200 k-points): 16 s on 4 vCPUs (AMD EPYC)."]}}